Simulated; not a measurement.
{"formula": "Hg3CdTe4", "space_group": "P-43m", "property": "phonon spectrum", "method": {"name": "harmonic phonons by finite displacements in r²SCAN+rVV10", "program": "The DFT code for the forces and phonopy 4.13 for the interpolation, with our own scripts for the force constants and sums", "known_error": "In our tests on crystals that r²SCAN makes metals without moments, the entropy at 298 K was typically 2% from the measured one and at worst 13% too low (13 crystals), the highest optical frequency at Γ, without any longitudinal shift, typically 4% and at worst 14% (14), and the zone's boundary wasn't tested."}, "notes": ["The force constants are from frozen waves at 4 distinct wavevectors, on a superlattice that is at least 13 Å across. The softest waves were calculated again with more k-points.", "The electrons are smeared by 0.15 eV, which weakens any anomaly that comes from the Fermi surface.", "The sums over the modes are given whether or not the crystal survives to each temperature, and leave out anharmonicity, thermal expansion and the electrons' part.", "The k-points can move a metal's low modes far: in our tests a denser mesh raised one by half in one metal, and made a large imaginary one real in another.", "An instability that the Fermi surface causes between the calculated wavevectors could be missed, as could a weak one to a uniform strain.", "The Debye temperature is that of a Debye spectrum with the same mean frequency, and can lie far from the usual one, which rests on the sound waves.", "The dispersion's lines are in the reciprocal axes of the conventional cell, and run from Γ up to the wave that doubles the primitive cell. A point with * is interpolated, which is least sure for the lowest branches, and can make a real mode imaginary.", "The values leave out spin–orbit coupling."], "caution": "Some of these results are doubtful; see the notes after them.", "structure": {"cell": {"a": 6.525}, "sites": [["Hg", "3c", 0, 0.5, 0.5], ["Cd", "1a", 0, 0, 0], ["Te", "4e", 0.2496, 0.2496, 0.2496]], "relaxed_in": "r²SCAN+rVV10", "starting_structure": "a calculated one from the Materials Project"}, "values": {"has_imaginary_modes": false, "highest_frequency_cm-1": 156, "optical_frequencies_at_gamma_cm-1": [10, 10, 10, 20, 20, 20, 96, 96, 96, 115, 115, 115, 129, 129, 130, 133, 133, 133, 146, 146, 146], "frequencies_at_zone_boundary_cm-1": {"R": [16, 16, 16, 17, 17, 22, 22, 22, 79, 87, 87, 87, 120, 120, 120, 121, 121, 134, 134, 134, 139, 145, 145, 145], "M": [20, 21, 23, 23, 28, 32, 32, 38, 72, 80, 80, 81, 121, 122, 124, 124, 125, 126, 139, 139, 140, 143, 143, 156], "X": [20, 21, 21, 23, 23, 30, 34, 34, 61, 70, 91, 91, 121, 122, 122, 122, 130, 130, 133, 137, 142, 145, 145, 156]}, "dispersion_cm-1": {"(ζ, 0, 0)": {"ζ = 0": [0, 0, 0, 10, 10, 10, 20, 20, 20, 96, 96, 96, 115, 115, 115, 129, 129, 130, 133, 133, 133, 146, 146, 146], "ζ = 1/8*": [9, 9, 12, 13, 13, 18, 22, 22, 23, 93, 95, 95, 116, 116, 117, 127, 129, 132, 133, 133, 136, 146, 146, 148], "ζ = 1/4*": [16, 16, 16, 18, 18, 25, 27, 27, 37, 86, 94, 94, 118, 118, 122, 124, 126, 132, 132, 136, 139, 146, 146, 152], "ζ = 3/8*": [19, 20, 20, 22, 22, 29, 32, 32, 52, 77, 92, 92, 120, 120, 122, 123, 130, 131, 131, 137, 141, 145, 145, 155], "ζ = 1/2": [20, 21, 21, 23, 23, 30, 34, 34, 61, 70, 91, 91, 121, 122, 122, 122, 130, 130, 133, 137, 142, 145, 145, 156]}, "(ζ, ζ, 0)": {"ζ = 0": [0, 0, 0, 10, 10, 10, 20, 20, 20, 96, 96, 96, 115, 115, 115, 129, 129, 130, 133, 133, 133, 146, 146, 146], "ζ = 1/8*": [13, 14, 14, 14, 15, 22, 22, 24, 27, 92, 92, 95, 116, 116, 119, 127, 129, 129, 132, 135, 137, 146, 146, 149], "ζ = 1/4*": [18, 18, 22, 23, 24, 26, 29, 32, 47, 84, 86, 92, 119, 120, 124, 127, 127, 128, 130, 138, 140, 145, 145, 154], "ζ = 3/8*": [20, 21, 22, 25, 29, 30, 31, 37, 63, 79, 81, 88, 121, 123, 124, 125, 126, 126, 135, 139, 141, 143, 144, 155], "ζ = 1/2": [20, 21, 23, 23, 28, 32, 32, 38, 72, 80, 80, 81, 121, 122, 124, 124, 125, 126, 139, 139, 140, 143, 143, 156]}, "(ζ, ζ, ζ)": {"ζ = 0": [0, 0, 0, 10, 10, 10, 20, 20, 20, 96, 96, 96, 115, 115, 115, 129, 129, 130, 133, 133, 133, 146, 146, 146], "ζ = 1/8*": [15, 16, 16, 16, 16, 24, 24, 25, 32, 92, 92, 92, 117, 117, 120, 128, 128, 129, 131, 137, 137, 146, 146, 150], "ζ = 1/4*": [20, 22, 22, 23, 23, 28, 28, 32, 58, 84, 86, 86, 120, 120, 126, 126, 127, 127, 132, 139, 139, 145, 145, 153], "ζ = 3/8*": [19, 20, 20, 21, 21, 26, 26, 29, 75, 83, 86, 86, 121, 121, 122, 122, 122, 130, 136, 136, 137, 145, 145, 150], "ζ = 1/2": [16, 16, 16, 17, 17, 22, 22, 22, 79, 87, 87, 87, 120, 120, 120, 121, 121, 134, 134, 134, 139, 145, 145, 145]}}, "density_of_states": {"bin_width_cm-1": 10, "percent_of_modes": [0, 7, 20, 6, 1, 1, 1, 3, 8, 3, 0, 2, 22, 11, 10, 4]}, "mean_frequency_cm-1": 88, "mean_frequency_by_element_cm-1": {"Hg": 58, "Cd": 94, "Te": 109}, "debye_temperature_of_the_mean_frequency_K": 168, "widest_gap_cm-1": 19, "branch_groups": [{"branches": 12, "range_cm-1": [0, 96], "kinetic_energy_percent": {"Hg": 60, "Te": 26, "Cd": 14}}, {"branches": 12, "range_cm-1": [115, 156], "kinetic_energy_percent": {"Te": 74, "Hg": 15, "Cd": 11}}], "zero_point_energy_meV_per_atom": 16.3, "vibrational_free_energy_meV_per_atom": {"50 K": 13, "100 K": 2, "200 K": -36, "298 K": -85, "600 K": -280, "1000 K": -599}, "vibrational_entropy_J_per_K_mol_atoms": {"50 K": 14.6, "100 K": 27.4, "200 K": 43.2, "298 K": 52.8, "600 K": 70.1, "1000 K": 82.8}, "isochoric_heat_capacity_J_per_K_mol_atoms": {"50 K": 14.9, "100 K": 21.2, "200 K": 23.9, "298 K": 24.5, "600 K": 24.8, "1000 K": 24.9}, "isochoric_specific_heat_at_298_K_J_per_g_K": 0.16, "mean_on_site_force_constant_N_per_m": {"Hg": 61, "Cd": 75, "Te": 103}, "rms_displacement_along_one_axis_at_298_K_Å": {"Hg": 0.206, "Cd": 0.167, "Te": 0.15}, "rms_displacement_along_one_axis_at_0_K_Å": {"Hg": 0.05, "Cd": 0.05, "Te": 0.044}}, "ground_state": {"method": "r²SCAN+rVV10", "program": "dft", "energy_above_hull_meV_per_atom": 4, "magnetic_order": "none"}, "notes_on_the_results": {"notes": ["The zone's boundary is listed only where a wave doubles the cell. The softest mode there has 72% of its kinetic energy on Hg and 28% on Te. Hg moves furthest.", "It's calculated as a metal, without LO–TO splitting, so if the real crystal has a gap, the top of each band of modes may be too low.", "The remaining notes are on the crystal's structure and ground state.", "The ground state's bands, in r²SCAN+rVV10, touch or overlap only slightly, and that functional can close a real gap."]}, "run_times": {"this_property": ["r²SCAN+rVV10 single point, 2 runs (8 atoms): 25 s (432 k-points) and 47 s (1,024 k-points) on 4 vCPUs (AMD EPYC).", "r²SCAN+rVV10 single point, 20 runs: from 31 s (8 atoms, 432 k-points) to 3.4 min (16 atoms, 512 k-points) on 16 vCPUs (AMD EPYC), summing to 30 min.", "phonopy, phonon spectrum and thermal properties from given force constants (8 atoms): 2 s on 4 vCPUs (AMD EPYC).", "phonopy, phonon density of states from given force constants (8 atoms): 2 s on 4 vCPUs (AMD EPYC).", "phonopy, phonon dispersion from given force constants (8 atoms): 2 s on 4 vCPUs (AMD EPYC).", "Together these used 8.1 vCPU-hours."]}}